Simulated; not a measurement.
{"formula": "SrMn7O12", "space_group": "Im-3", "property": "optical response and colour of a metal", "method": {"name": "r²SCAN+U (U = 1.7 eV on Mn)", "program": "dft", "known_error": "In our tests on 21 metals, its reflectance near 633 nm missed the measured one by 4 percentage points in the median, but by 19 to 28 in copper, TiN and AuAl₂, and in an earlier test by 38 in VN."}, "notes": ["The spectrum is that of independent particles, without local fields or spin–orbit coupling. The free electrons' damping isn't calculated, but taken as 0.1 eV. The transitions between bands are smeared by 0.1 eV, and their lifetimes, which would smooth peaks and dips, are left out.", "A reflectance is a flat surface's at normal incidence, and the colour is that of its mirror reflection in daylight. They and ε are means over polarisations. The film is free-standing and has that mean ε, and the sunlight is AM1.5G. The sphere is far smaller than the wavelength, and a value for a range is a mean over photon energy. The dip is the lowest clear local minimum from 390 to 750 nm, and its place is only rough.", "These are the figures of the magnetic order that is given, and can change much with that order. The plasma energy and colour can be far off if the moments are false.", "The lowest plasmon is taken as the first energy at which ε₁ rises through zero with an ε₂ under 2, or under 5 if that zero is sharp.", "The remaining notes are on the crystal's structure and ground state.", "r²SCAN+U can choose the wrong magnetic order, or give one to a crystal that really has none."], "caution": "The crystal's structure or ground state is in some doubt; see the notes after the results.", "values": {"unscreened_plasma_energy_of_free_electrons_eV": 2.81, "lowest_plasmon_eV": null, "interband_onset_eV": null, "reflectance_percent": {"450 nm": 13, "550 nm": 15, "633 nm": 18, "650 nm": 18}, "permittivity_at_633_nm": {"ε1": 2.6, "ε2": 3.5}, "dip_in_reflectance": {"wavelength_nm": 440, "reflectance_percent": 13}, "interband_ε2": {"0.5 eV": 7.8, "0.75 eV": 8.9, "1 eV": 7.5, "1.25 eV": 4.4, "1.5 eV": 2.3, "2 eV": 3.3, "3 eV": 1.9, "5 eV": 6.7}, "colour_CIELAB": {"L*": 46, "a*": 1, "b*": 4, "C*": 4}, "sunlight_absorbed_by_an_opaque_piece_percent": 71, "daylight_through_a_10_nm_film_percent": 73, "absorption_of_a_small_sphere_in_water_um2_per_um3": {"400 to 700 nm": 12, "700 to 1350 nm": 18}, "mean_interband_ε2_from_800_to_2500_nm": 6.3}, "structure": {"cell": {"a": 7.426}, "sites": [["Sr", "2a", 0, 0, 0], ["Mn", "6b", 0, 0.5, 0.5], ["Mn", "8c", 0.25, 0.25, 0.25], ["O", "24g", 0, 0.1799, 0.3116]], "relaxed_in": "r²SCAN+U (U = 1.7 eV on Mn)", "starting_structure": "a calculated one from the Materials Project"}, "ground_state": {"method": "r²SCAN+U", "program": "dft", "energy_above_hull_meV_per_atom": 0, "magnetic_order": "ferromagnetic", "kind_of_order_is_decided_in_this_method": false}, "notes_on_the_results": {"notes": ["The mean ε₁ first rises through zero at 1.46 eV, but with an ε₂ of 2.6 that is too damped to count as a plasmon. With such a loss a zero counts only if its width is under a fifth of its energy, and this one's width is 0.36 eV. The mean ε has no plasmon up to 24 eV.", "Up to 8 eV, the mean ε₂ of the transitions between bands has local peaks of 3.5 at 1.9 eV, 3.9 at 3.6 eV and 7.1 at 5.1 eV. It is already over 1 at 0.3 eV, the lowest energy that is looked at, so no onset is given.", "Between 0.5 and 5 eV, a small sphere of it in water absorbs with its most prominent peak at 1.34 eV, where its cross-section for each volume is 31 μm² per μm³ and ε is −1.6 + 3.7i. The sphere's plasmon needs ε₁ near −3.5 and a small ε₂.", "The remaining notes are on the crystal's structure and ground state.", "The Mn ions lie on a symmetry axis and, by a rough count from the net moment, may have their d level partly filled, and no run started from a Jahn–Teller distortion that alternates from ion to ion. So r²SCAN+U could have missed a gap that needs such a distortion, or an order of the orbitals or charges.", "The ground state's Fermi level lies about 1.0 eV above a gap of about 0.4 eV, with 3 electrons between them for every 20 atoms.", "The crystal comes out as a metal with its U, which suits insulators: a U favours moments, and an order of charges or orbitals that would open a gap can be missed."]}, "run_times": {"this_property": ["r²SCAN+U single point with independent-particle optics (20 atoms, 8×8×8 k-mesh, 109 empty bands, spin-polarised): 17 min on 16 vCPUs (AMD EPYC)."]}}